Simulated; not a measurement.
{"series": "ZnO with n Mg on cation sites, in a cell of 48 formula units, as a film at +1% strain", "what_changes": "the number n", "about": "These values are gathered from the members' own records, and the series may have further members that aren't given here. A pair of members is compared in the methods that have both. The methods disagree on it if two put it in opposite orders, each by more than any stated margin, and it's otherwise too close to tell if one is within that margin. Signs are counted likewise. A percentage is null where the mean size is within the margin. Agreement between methods doesn't show that they're right.", "quantities": [{"quantity": "the wurtzite phase's gap, in eV", "methods_and_checks": ["DFT, from structures that the learned potential PET-MAD proposed. Each semilocal functional has its own relaxations, and any other method is a single point on those of r²SCAN+rVV10. A film is a bulk cell, strained from its own composition's stress-free wurtzite phase. The gap counts a defect's level. The nearest checks against measurements follow. The HSE06 gap, against AlScN, AlBN, AlYN and ZnMgO films: 12% off on 13 values (mark 10%); the changes are 39% off; 7 of 8 go the right way. This missed our marks."], "members": [{"member": "n = 0 (Zn48O48)", "r²SCAN+rVV10": 1.22, "r²SCAN": 1.27, "PBEsol": 0.73, "LDA": 0.82, "HSE06": 2.57, "G₀W₀@r²SCAN": 3.09}, {"member": "n = 8 (Zn40Mg8O48)", "r²SCAN+rVV10": 1.63, "r²SCAN": 1.67, "PBEsol": 1.11, "LDA": 1.21, "HSE06": 2.96}, {"member": "n = 16 (Zn32Mg16O48)", "r²SCAN+rVV10": 2.03, "r²SCAN": 2.07, "PBEsol": 1.49, "LDA": 1.6, "HSE06": 3.32}, {"member": "n = 24 (Zn24Mg24O48)", "r²SCAN+rVV10": 2.43, "r²SCAN": 2.47, "PBEsol": 1.84, "LDA": 1.98, "HSE06": 3.67}, {"member": "n = 32 (Mg32Zn16O48)", "r²SCAN+rVV10": 2.88, "r²SCAN": 2.91, "PBEsol": 2.24, "LDA": 2.39, "HSE06": 4.07}], "agreement": {"margin": 0.03, "all methods": {"on_each_member's_sign": {"agree": 5, "disagree": 0}, "on_each_pair's_order": {"agree": 10, "disagree": 0}}, "r²SCAN against r²SCAN+rVV10": {"on_each_member's_sign": {"agree": 5, "disagree": 0}, "on_each_pair's_order": {"agree": 10, "disagree": 0}, "mean_difference": 0.04, "mean_absolute_difference_as_percent_of_the_mean_size": 2.0, "mean_absolute_difference_in_changes_between_members_as_percent_of_their_mean_size": 1.0}, "PBEsol against r²SCAN+rVV10": {"on_each_member's_sign": {"agree": 5, "disagree": 0}, "on_each_pair's_order": {"agree": 10, "disagree": 0}, "mean_difference": -0.556, "mean_absolute_difference_as_percent_of_the_mean_size": 27.3, "mean_absolute_difference_in_changes_between_members_as_percent_of_their_mean_size": 9.0}, "LDA against r²SCAN+rVV10": {"on_each_member's_sign": {"agree": 5, "disagree": 0}, "on_each_pair's_order": {"agree": 10, "disagree": 0}, "mean_difference": -0.438, "mean_absolute_difference_as_percent_of_the_mean_size": 21.5, "mean_absolute_difference_in_changes_between_members_as_percent_of_their_mean_size": 5.1}, "HSE06 against r²SCAN+rVV10": {"on_each_member's_sign": {"agree": 5, "disagree": 0}, "on_each_pair's_order": {"agree": 10, "disagree": 0}, "mean_difference": 1.28, "mean_absolute_difference_as_percent_of_the_mean_size": 62.8, "mean_absolute_difference_in_changes_between_members_as_percent_of_their_mean_size": 10.0}}}, {"quantity": "the barrier to uniform reversal by the layered hexagonal structure, in meV per formula unit", "methods_and_checks": ["DFT, from structures that the learned potential PET-MAD proposed. Each semilocal functional has its own relaxations, and any other method is a single point on those of r²SCAN+rVV10. A film is a bulk cell, strained from its own composition's stress-free wurtzite phase. A barrier is its top over the starting state, so it leaves out the larger climb from any lower structure on the way. Barriers have no measured values. The nearest checks against measurements follow, for r²SCAN+rVV10. The steepest slope of a uniform reversal's energy against its polarisation, in stress-free cells, against alloy films' coercive fields: 4.0 times as large on 9 values (mark 50%). This missed our marks. In clamped AlScN it's 6 times. Films switch by nuclei and moving walls. That slope's relative changes, against those of coercive fields: the changes are 39% off; 12 of 14 go the right way. This met our marks."], "members": [{"member": "n = 0 (Zn48O48)", "r²SCAN+rVV10": 197.8, "r²SCAN": 199.0, "PBEsol": 198.6, "LDA": 214.3, "HSE06": 235.6, "RPA@r²SCAN": 222.1}, {"member": "n = 8 (Zn40Mg8O48)", "r²SCAN+rVV10": 172.3, "r²SCAN": 175.5, "PBEsol": 173.6, "LDA": 185.6, "HSE06": 210.1}, {"member": "n = 16 (Zn32Mg16O48)", "r²SCAN+rVV10": 146.3, "r²SCAN": 151.7, "PBEsol": 148.7, "LDA": 155.9, "HSE06": 184.0}, {"member": "n = 24 (Zn24Mg24O48)", "r²SCAN+rVV10": 115.0, "r²SCAN": 123.1, "PBEsol": 119.2, "LDA": 120.8, "HSE06": 151.6}, {"member": "n = 32 (Mg32Zn16O48)", "r²SCAN+rVV10": 78.5, "r²SCAN": 88.8, "PBEsol": 83.5, "LDA": 78.7, "HSE06": 113.2}], "agreement": {"margin": 2.0, "all methods": {"on_each_member's_sign": {"agree": 5, "disagree": 0}, "on_each_pair's_order": {"agree": 10, "disagree": 0}}, "r²SCAN against r²SCAN+rVV10": {"on_each_member's_sign": {"agree": 5, "disagree": 0}, "on_each_pair's_order": {"agree": 10, "disagree": 0}, "mean_difference": 5.64, "mean_absolute_difference_as_percent_of_the_mean_size": 4.0, "mean_absolute_difference_in_changes_between_members_as_percent_of_their_mean_size": 7.8}, "PBEsol against r²SCAN+rVV10": {"on_each_member's_sign": {"agree": 5, "disagree": 0}, "on_each_pair's_order": {"agree": 10, "disagree": 0}, "mean_difference": 2.74, "mean_absolute_difference_as_percent_of_the_mean_size": 1.9, "mean_absolute_difference_in_changes_between_members_as_percent_of_their_mean_size": 3.8}, "LDA against r²SCAN+rVV10": {"on_each_member's_sign": {"agree": 5, "disagree": 0}, "on_each_pair's_order": {"agree": 10, "disagree": 0}, "mean_difference": 9.08, "mean_absolute_difference_as_percent_of_the_mean_size": 6.4, "mean_absolute_difference_in_changes_between_members_as_percent_of_their_mean_size": 13.6}, "HSE06 against r²SCAN+rVV10": {"on_each_member's_sign": {"agree": 5, "disagree": 0}, "on_each_pair's_order": {"agree": 10, "disagree": 0}, "mean_difference": 36.9, "mean_absolute_difference_as_percent_of_the_mean_size": 26.0, "mean_absolute_difference_in_changes_between_members_as_percent_of_their_mean_size": 2.5}}}, {"quantity": "the barrier on the lowest free path found, in meV per formula unit", "methods_and_checks": ["DFT, from structures that the learned potential PET-MAD proposed. Each semilocal functional has its own relaxations, and any other method is a single point on those of r²SCAN+rVV10. A film is a bulk cell, strained from its own composition's stress-free wurtzite phase. A barrier is its top over the starting state, so it leaves out the larger climb from any lower structure on the way. On a free path the rows of atoms needn't reverse in step, so its barrier depends on the cell's size. The main method is r²SCAN+rVV10. The other methods have only the saddle that is highest in the main one. Barriers have no measured values. The nearest checks against measurements follow, for r²SCAN+rVV10. The steepest slope of a uniform reversal's energy against its polarisation, in stress-free cells, against alloy films' coercive fields: 4.0 times as large on 9 values (mark 50%). This missed our marks. In clamped AlScN it's 6 times. Films switch by nuclei and moving walls. That slope's relative changes, against those of coercive fields: the changes are 39% off; 12 of 14 go the right way. This met our marks."], "members": [{"member": "n = 0 (Zn48O48)", "r²SCAN+rVV10": 63.8, "r²SCAN": 58.9, "PBEsol": 56.9, "LDA": 64.1, "HSE06": 56.9}, {"member": "n = 8 (Zn40Mg8O48)", "r²SCAN+rVV10": 60.0, "r²SCAN": 55.5, "PBEsol": 53.6, "LDA": 59.9, "HSE06": 53.1}, {"member": "n = 16 (Zn32Mg16O48)", "r²SCAN+rVV10": 56.2, "r²SCAN": 52.1, "PBEsol": 50.5, "LDA": 56.4, "HSE06": 49.6}, {"member": "n = 24 (Zn24Mg24O48)", "r²SCAN+rVV10": 53.5, "r²SCAN": 50.3, "PBEsol": 48.6, "LDA": 53.7, "HSE06": 48.5}, {"member": "n = 32 (Mg32Zn16O48)", "r²SCAN+rVV10": 53.0, "r²SCAN": 50.8, "PBEsol": 48.3, "LDA": 52.0, "HSE06": 50.3}], "agreement": {"margin": 2.0, "all methods": {"on_each_member's_sign": {"agree": 5, "disagree": 0}, "on_each_pair's_order": {"agree": 7, "disagree": 0, "too_close_to_tell": 3}}, "r²SCAN against r²SCAN+rVV10": {"on_each_member's_sign": {"agree": 5, "disagree": 0}, "on_each_pair's_order": {"agree": 7, "disagree": 0, "too_close_to_tell": 3}, "mean_difference": -3.78, "mean_absolute_difference_as_percent_of_the_mean_size": 6.6, "mean_absolute_difference_in_changes_between_members_as_percent_of_their_mean_size": 23.8}, "PBEsol against r²SCAN+rVV10": {"on_each_member's_sign": {"agree": 5, "disagree": 0}, "on_each_pair's_order": {"agree": 8, "disagree": 0, "too_close_to_tell": 2}, "mean_difference": -5.72, "mean_absolute_difference_as_percent_of_the_mean_size": 10.0, "mean_absolute_difference_in_changes_between_members_as_percent_of_their_mean_size": 21.0}, "LDA against r²SCAN+rVV10": {"on_each_member's_sign": {"agree": 5, "disagree": 0}, "on_each_pair's_order": {"agree": 9, "disagree": 0, "too_close_to_tell": 1}, "mean_difference": -0.08, "mean_absolute_difference_as_percent_of_the_mean_size": 0.6, "mean_absolute_difference_in_changes_between_members_as_percent_of_their_mean_size": 10.3}, "HSE06 against r²SCAN+rVV10": {"on_each_member's_sign": {"agree": 5, "disagree": 0}, "on_each_pair's_order": {"agree": 7, "disagree": 0, "too_close_to_tell": 3}, "mean_difference": -5.62, "mean_absolute_difference_as_percent_of_the_mean_size": 9.8, "mean_absolute_difference_in_changes_between_members_as_percent_of_their_mean_size": 36.7}}}, {"quantity": "the polarisation that reverses by the layered hexagonal structure, in μC/cm²", "methods_and_checks": ["DFT, from structures that the learned potential PET-MAD proposed. Each semilocal functional has its own relaxations, and any other method is a single point on those of r²SCAN+rVV10. A film is a bulk cell, strained from its own composition's stress-free wurtzite phase. The nearest checks against measurements follow, for r²SCAN+rVV10. The polarisation, against the remanent one of AlScN, AlBN, AlYN, AlGdN, GaScN and ZnMgO films: 7% off on 15 values (mark 10%); the changes are 37% off; 6 of 6 go the right way. This met our marks."], "members": [{"member": "n = 0 (Zn48O48)", "r²SCAN+rVV10": 81.1, "r²SCAN": 80.5, "PBEsol": 81.5, "LDA": 83.7}, {"member": "n = 8 (Zn40Mg8O48)", "r²SCAN+rVV10": 79.6, "r²SCAN": 79.1, "PBEsol": 80.0, "LDA": 82.1}, {"member": "n = 16 (Zn32Mg16O48)", "r²SCAN+rVV10": 77.8, "r²SCAN": 77.7, "PBEsol": 78.1, "LDA": 80.1}, {"member": "n = 24 (Zn24Mg24O48)", "r²SCAN+rVV10": 75.7, "r²SCAN": 75.8, "PBEsol": 75.9, "LDA": 77.6}, {"member": "n = 32 (Mg32Zn16O48)", "r²SCAN+rVV10": 73.0, "r²SCAN": 73.5, "PBEsol": 73.0, "LDA": 74.4}], "agreement": {"margin": 0.3, "all methods": {"on_each_member's_sign": {"agree": 5, "disagree": 0}, "on_each_pair's_order": {"agree": 10, "disagree": 0}}, "r²SCAN against r²SCAN+rVV10": {"on_each_member's_sign": {"agree": 5, "disagree": 0}, "on_each_pair's_order": {"agree": 10, "disagree": 0}, "mean_difference": -0.12, "mean_absolute_difference_as_percent_of_the_mean_size": 0.5, "mean_absolute_difference_in_changes_between_members_as_percent_of_their_mean_size": 13.9}, "PBEsol against r²SCAN+rVV10": {"on_each_member's_sign": {"agree": 5, "disagree": 0}, "on_each_pair's_order": {"agree": 10, "disagree": 0}, "mean_difference": 0.26, "mean_absolute_difference_as_percent_of_the_mean_size": 0.3, "mean_absolute_difference_in_changes_between_members_as_percent_of_their_mean_size": 5.0}, "LDA against r²SCAN+rVV10": {"on_each_member's_sign": {"agree": 5, "disagree": 0}, "on_each_pair's_order": {"agree": 10, "disagree": 0}, "mean_difference": 2.14, "mean_absolute_difference_as_percent_of_the_mean_size": 2.8, "mean_absolute_difference_in_changes_between_members_as_percent_of_their_mean_size": 14.9}}}]}